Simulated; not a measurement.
{"formula": "HfTaMnFe", "space_group": "P4mm", "property": "relaxed structure and formation energy", "method": {"name": "r²SCAN", "program": "our DFT code", "known_error": "On magnetic metals in our tests, it missed measured formation enthalpies by 0.08 eV per atom and volumes by 2% on average. Its competing phases and elements may have used any of our builds. Put on one zero, their energies agreed within 0.13 meV per atom in nine of ten, but about one magnetic run in fifty ended in another state."}, "notes": ["A learned potential took the relaxation's first steps, and DFT finished it. No distortion of lower symmetry was looked for, except any that an order of spins or orbitals brings, so the crystal may be unstable against one.", "The values with spin–orbit coupling rest on a further run, with no atom moved and the spins started along c. All the others leave it out. In our tests on six compounds, our DFT code and VASP differed by 0.01 eV per atom on average in the coupling's effect on the formation energy.", "The hull is built from a list of measured and predicted phases of these elements, in the same method. Most of those were relaxed by a learned potential and then loosely by DFT, which in a few left the potential's cell as it was.", "In our tests the cohesive energies of 22 transition metals missed by 0.4 eV per atom on average, and a compound carries its elements' errors in proportion.", "The states at the Fermi level are averaged over about 0.1 eV.", "Our list of phases has no other structure of this formula, so none was compared.", "r²SCAN puts the magnetic metals Cr, Fe and Co too low in energy beside many of their compounds, so one that has been made can seem unstable, most of all where that element is among its competing phases. In our tests, the formation energies of CoSb, Co₂P, Zr₂Co, HfCo₂, FeGe, FeSi and Cr₃Si lay about 0.1 to 0.2 eV per atom above measured ones, but those of Pt's alloys with Cr or Fe (CrPt₃, FePt, FePt₃ and Fe₃Pt) lay about as far below.", "r²SCAN can give a metal moments that are too large, or that the real one lacks, and can choose the wrong order."], "structure": {"cell": {"a": 3.092, "c": 6.172}, "sites": [["Hf", "1a", 0, 0, 0], ["Ta", "1a", 0, 0, 0.497], ["Mn", "1b", 0.5, 0.5, 0.2624], ["Fe", "1b", 0.5, 0.5, 0.7387]], "relaxed_in": "r²SCAN", "before_relaxation": {"source": "a calculated one from the Alexandria database", "space_group": "P4mm", "cell": {"a": 3.096, "c": 6.202}, "sites": [["Hf", "1a", 0, 0, 0], ["Ta", "1a", 0, 0, 0.4969], ["Mn", "1b", 0.5, 0.5, 0.2616], ["Fe", "1b", 0.5, 0.5, 0.7399]]}}, "values": {"formation_energy_eV_per_atom": -0.088, "energy_above_hull_meV_per_atom": 82, "cohesive_energy_eV_per_atom": 5.64, "band_gap_eV": 0.0, "states_at_fermi_level_per_eV_per_atom": 0.25, "unenhanced_sommerfeld_coefficient_mJ_per_K2_per_mol_of_atoms": 0.58, "density_g_per_cm3": 13.23, "volume_Å3_per_atom": 14.75, "magnetic_order": "antiferromagnetic", "kind_of_order_is_decided_in_this_method": true, "net_moment_μB_per_formula_unit": 0.0, "formation_energy_with_spin_orbit_eV_per_atom": -0.101, "band_gap_with_spin_orbit_eV": 0.0, "states_at_fermi_level_with_spin_orbit_per_eV_per_atom": 0.26, "dimensions_of_bonding": 3, "is_polar": true, "nearest_neighbours_Å": {"Ta–Mn": 2.62, "Ta–Fe": 2.65, "Hf–Fe": 2.72}, "neighbours": {"Hf": "4 Fe at 2.72 Å, 4 Mn at 2.72 Å, 2 Ta at 3.07 and 3.10 Å and 4 Hf at 3.09 Å", "Ta": "4 Mn at 2.62 Å, 4 Fe at 2.65 Å, 2 Hf at 3.07 and 3.10 Å and 4 Ta at 3.09 Å", "Mn": "4 Ta at 2.62 Å, 4 Hf at 2.72 Å, 1 Fe at 2.94 Å and 4 Mn at 3.09 Å", "Fe": "4 Ta at 2.65 Å, 4 Hf at 2.72 Å, 1 Mn at 2.94 Å and 4 Fe at 3.09 Å"}, "lowest_mixture_of_other_formulas": [{"formula": "HfFe2", "space_group": "Fd-3m", "share_of_atoms": 0.375, "formation_energy_eV_per_atom": -0.256, "structure_is_from": "the Materials Project"}, {"formula": "HfMn2", "space_group": "P6_3/mmc", "share_of_atoms": 0.375, "formation_energy_eV_per_atom": -0.192, "structure_is_from": "the Materials Project"}, {"formula": "Ta", "space_group": "P-42_1m", "share_of_atoms": 0.25, "formation_energy_eV_per_atom": -0.01, "lies_below_the_elements_reference": true, "structure_is_from": "the Materials Project"}], "energy_above_that_mixture_meV_per_atom": 82}, "notes_on_the_results": {"notes": ["The formation energy is relative to hcp Hf, bcc Ta, antiferromagnetic δ-Mn (lower in r²SCAN than its usual form) and ferromagnetic bcc Fe.", "Its electrons could fill whole bands, but these overlap the next by at least 0.70 eV."]}, "run_times": {"relaxation_and_ground_state": ["The learned potential PET-OMat, first guess at the structure, which DFT may not use (4 atoms): 10 s on 4 vCPUs (AMD EPYC).", "Our DFT code, r²SCAN single point, 16 runs: from 7 s (4 atoms, 512 k-points, light settings) to 37 s (8 atoms, 256 k-points, spin-polarised, light settings) on 4 vCPUs (AMD EPYC), summing to 6.3 min.", "Our DFT code, r²SCAN single point, 4 runs (spin-polarised): from 29 s (16 atoms, 128 k-points, light settings) to 99 s (8 atoms, 1,944 k-points) on 16 vCPUs (AMD EPYC), summing to 4.1 min.", "Our DFT code, r²SCAN relaxation, 3 runs (4 atoms, spin-polarised): from 30 s (648 k-points, 6 steps) to 48 s (512 k-points, 10 steps) on 4 vCPUs (AMD EPYC), summing to 1.9 min.", "Our DFT code, r²SCAN relaxation, 8 runs (spin-polarised): from 18 s (8 atoms, 288 k-points, 5 steps) to 1.7 min (16 atoms, 360 k-points, 5 steps) on 16 vCPUs (AMD EPYC), summing to 5.7 min.", "Our DFT code, r²SCAN single point, 5 runs (spin-polarised, light settings): from 27 s (4 atoms, 486 k-points) to 2.1 min (8 atoms, 256 k-points) on 4 vCPUs (AMD EPYC), summing to 5.6 min.", "Our DFT code, r²SCAN single point (16 atoms, 216 k-points, spin-polarised, light settings): 9.1 min on 16 vCPUs (AMD EPYC).", "Our DFT code, r²SCAN single point with band energies, 4 runs (8 atoms, 1,944 k-points, spin-polarised): from 40 s (bands at 40 k-points) to 76 s (bands at 566 k-points) on 16 vCPUs (AMD EPYC), summing to 3.4 min.", "Our DFT code, r²SCAN single point with density of states (8 atoms, 200 k-points, 1,600-point k-mesh for the density of states, spin-polarised): 16 s on 16 vCPUs (AMD EPYC).", "Our DFT code, r²SCAN+SOC single point with density of states (8 atoms, 200 k-points, 1,600-point k-mesh for the density of states): 45 s on 16 vCPUs (AMD EPYC).", "Together these used 7.2 vCPU-hours."]}}